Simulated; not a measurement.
{"formula": "ZnO0.923S0.077", "space_group": "F-43m", "property": "random alloy", "of": {"alloy": "ZnO1-xSx", "x": 0.077}, "method": {"name": "r²SCAN on a special quasirandom cell of 130 atoms, at 0 K and without the entropy of mixing; the gap is HSE06's without spin–orbit coupling, self-consistent on one k-point, plus what a dense mesh adds in the end members, and with degenerate band edges averaged", "program": "The DFT code, and icet 4.0 for the arrangement", "known_error": "In our tests on 31 oxides and halides of Zn, Cd, Ga, In, Ge, Sn or Sb, HSE06's gap was nearly always narrower than the measured one, by 0.55 eV on average."}, "notes": ["Among measured and predicted phases the hull is of ZnO (P6_3mc) and ZnS (F-43m), and lies 8 meV per atom below the end members in this structure, from which the mixing energy is taken.", "In our tests two codes' mixing energies differed by up to 1.3 meV per atom, which here would be 0.04 eV in the interaction parameter.", "The distances are means over each shared site's 4 nearest atoms.", "The formation energy is relative to hcp Zn, O₂ molecules and orthorhombic S₈."], "caution": "Some of these results are doubtful; see the notes after them.", "values": {"band_gap_eV": 2.0, "band_gap_with_spin_orbit_eV": null, "gap_type": null, "bowing_at_this_x_eV": null, "end_members_gaps_in_this_structure_eV": {"ZnO": 2.41, "ZnS": 3.38}, "mixing_energy_meV_per_atom": 24.8, "interaction_parameter_eV_per_shared_site": 0.698, "formation_energy_eV_per_atom": -1.553, "density_g_per_cm3": 5.6, "volume_Å3_per_atom": 12.26, "volume_above_vegards_law_percent": -0.4, "mean_nearest_neighbour_distances_Å": {"Zn–O": 1.98, "Zn–S": 2.26}}, "structure": {"cell": {"a": 4.612}, "sites": [["Zn", "4a", 0, 0, 0], [{"O": 0.923, "S": 0.077}, "4c", 0.25, 0.25, 0.25]], "relaxed_in": "r²SCAN", "starting_structure": "one between the relaxed ZnO and ZnS, both begun in the structure of ZnO, which is a calculated one from the Materials Project"}, "ground_state": {"method": "r²SCAN", "program": "dft", "energy_above_hull_meV_per_atom": 33}, "notes_on_the_results": {"notes": ["The valence top has only 43% of its weight at Γ, unlike an end member's, so the gap counts as neither direct nor indirect. It may be narrower in a larger cell.", "The gap with spin–orbit coupling has no value, since the valence top's levels lie 0.33 eV apart in this cell, and the coupling moves them differently. Taken as it stands, the coupling's change of −0.03 eV would give 1.97 eV.", "The bowing has no value, since a band edge is unlike the end members'. Taken as they stand, the gaps would give 6.73 eV.", "The structure is the supercell's average, in ZnO's symmetry, and the atoms lie up to 0.39 Å from its sites. A learned potential took the relaxation's first steps, and DFT finished it."]}, "run_times": {"this_property": ["r²SCAN single point, 2 runs (2 atoms): 5 s (12×12×12 k-mesh) and 6 s (7×7×7 k-mesh, spin-polarised) on 4 vCPUs (AMD EPYC).", "r²SCAN relaxation (2 atoms, 7×7×7 k-mesh, 4 steps): 5 s on 4 vCPUs (AMD EPYC).", "r²SCAN single point with band energies, 2 runs (2 atoms, 7×7×7 k-mesh): 4 s (bands at 2 k-points) and 5 s (bands at 96 k-points) on 4 vCPUs (AMD EPYC).", "The learned potential PET-MAD, first guess at the structure, which DFT may not use (2 atoms): 13 s on 4 vCPUs (AMD EPYC).", "r²SCAN single point, 4 runs (2 atoms): from 4 s (1,024 k-points) to 8 s (520 k-points) on 4 vCPUs (Intel Xeon), summing to 23 s.", "r²SCAN relaxation (2 atoms, 6×6×6 k-mesh, 4 steps): 6 s on 4 vCPUs (Intel Xeon).", "r²SCAN relaxation (130 atoms, 2×2×2 k-mesh, 4 steps): 89 s on 16 vCPUs (Intel Xeon).", "r²SCAN single point with band energies, 4 runs (2 atoms): from 4 s (6×6×6 k-mesh, bands at 68 k-points) to 5 s (65 k-points, bands at 1 k-point) on 4 vCPUs (Intel Xeon), summing to 17 s.", "r²SCAN single point with band energies (130 atoms, 1 k-point, bands at 1 k-point): 14 s on 16 vCPUs (Intel Xeon).", "The learned potential PET-MAD, relaxations of the shaken end members, with the choice of their supercell (130 atoms): 1.9 min on 4 vCPUs (AMD EPYC).", "HSE06 single point with band energies, 4 runs (2 atoms, bands at 1 k-point): from 5 s to 6 s (both of those: 65 k-points) on 16 vCPUs (Intel Xeon), summing to 23 s.", "icet and the learned potential PET-MAD, search for a special quasirandom structure, and its relaxation to start DFT from (130 atoms): 58 s on 4 vCPUs (AMD EPYC).", "r²SCAN+SOC single point with band energies, 2 runs (2 atoms, 65 k-points, bands at 1 k-point): 5 to 6 s each on 4 vCPUs (Intel Xeon).", "HSE06 single point with unfolded bands (130 atoms, 1 k-point, bands at 1 k-point): 29 min on 16 vCPUs (Intel Xeon).", "Together these used 8.6 vCPU-hours.", "Its runs, timed or not, include those on its pure end members."]}}